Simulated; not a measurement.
{"material": "amorphous SiO₂/largely crystalline HfO₂ with an oxide layer of 75% Nb and 25% Ta", "family": "dipole layers between amorphous silica and largely crystalline hafnia", "design": {"dopant": "Ta", "codopant": "Nb", "share": 75}, "added_cations_1e14_per_cm2": {"Nb": 5.44, "Ta": 1.81}, "method": "Learned potentials made this structure. NEP89 quenched the two films, and PET-MAD relaxed them, and then, with every mass set to 25 u, melted the middle of the stack at 5000 K, held it at 3200 K for 4.5 ps, cooled it to 1400 K in 9 ps and then to 100 K, and relaxed it. r²SCAN at 500 eV (PAW, Γ point, dipole correction) then relaxed it for up to 12 steps, towards 0.12 eV/Å. Atoms tagged 0 stayed where the potentials put them, and those tagged 2 moved as one body. The undoped stacks' and crystalline oxides' values were calculated beforehand in the DFT code, with the same PAW files. A threshold shift is the vacuum step of a blank, which is the same stack with a layer of HfO₂, less this stack's.", "check_against_measurements": "This method missed its check: for six elements, differences between mean shifts were 0.32 V off, where 0.25 was allowed and predicting no change gives 0.44. That supports a large change's direction, and not its size. The other quantities are unchecked. No measured shift was compared for Nb.", "limits": "There is no silicon channel, gate metal or fixed charge, and the layer was put at the interface by hand. The potentials have no explicit long-range electrostatics. PET-MAD's energies favour large dipoles more than r²SCAN's do, so it probably exaggerates differences between layers. The slab's free faces can set its gap. The melt's height is fixed by an assumed volume for each oxide, which the added thickness mostly repeats.", "note": "This is one small glass. Its step scatters from glass to glass by 0.6 to 1.2 V, depending on the layer, so only the mean of many is a prediction. A state's shares are as the DFT code divides it among the atoms, and another division would give other shares.", "zero_of_the_shifts": "The blank only adds HfO₂ to HfO₂, which should shift nothing, yet its vacuum step lies 0.26 ± 0.05 V from that of the stack with no layer, for an unknown cause. So the zero of these shifts is unsure by about that much, and those from the blank were mostly more negative than the measured ones.", "threshold_shift_of_all_cells_V": {"mean": -0.292, "standard_error": 0.065, "cells": 128, "mean_from_the_stack_with_no_layer": -0.027}, "r2SCAN": {"vacuum_step_hafnia_less_silica_eV": -1.494, "slab_gap_eV": 3.125, "highest_filled_state_shares": {"O": 0.95, "Si": 0.0, "Hf": 0.04, "Ta": 0.0, "Nb": 0.02}, "lowest_empty_state_shares": {"O": 0.3, "Si": 0.0, "Hf": 0.06, "Ta": 0.0, "Nb": 0.64}, "threshold_shift_V": 0.265, "largest_force_left_eV_per_angstrom": 0.101, "dopants": {"Nb": {"effective_coordination_number": 4.55, "oxygen_bond_angstrom": 1.921, "share_of_its_oxygens_on_Si": 0.04, "share_of_its_oxygens_on_Hf": 0.78}, "Ta": {"effective_coordination_number": 5.32, "oxygen_bond_angstrom": 1.955, "share_of_its_oxygens_on_Si": 0.55, "share_of_its_oxygens_on_Hf": 0.27}}, "Si_O_Si_bridges": 44, "oxygens_on_one_Si": 8, "O_O_bonds": 0}, "structure_from_the_learned_potentials": {"cell_angstrom": [10.5, 10.5, 30.0], "elements": "O Si O O Si Si O O O O O Si O Si O Si O O Si O O O O Si Si O Si O Si O Si O O O Si Si O O Si O O O Si O Si O Si Si Si O O O Si Si O O O Si O O O O O O O Si O O O O O O O O O Hf Hf O O O O O O O O Hf O O O O O O O Hf O O O O O O Hf Hf O O O O Hf O Hf Hf O O O Hf Hf O O O O Hf O O O Hf O Hf O O O Hf Hf Hf O Hf O Hf O Hf Hf Hf Hf O O Hf O O O O Ta O O Nb O O O Nb O O Nb O O O O O O O Nb Nb Nb O Ta O", "tags": "1000001100100110001011011011110010101011100100010011000011100010000010102122111222221221122212122111122111111221111212211121222222222211112211111111111111111111111111111111", "positions_angstrom": [[8.382, 9.49, 9.728], [5.124, 1.172, 6.326], [5.323, 3.706, 8.664], [8.865, 1.651, 6.029], [7.66, 2.62, 6.548], [10.136, 1.412, 6.999], [7.688, 1.479, 12.398], [3.579, 0.898, 10.282], [8.237, 4.099, 6.295], [4.528, 6.225, 8.67], [0.176, 8.44, 12.334], [8.641, 9.618, 8.156], [7.549, 8.554, 5.304], [2.855, 2.385, 10.546], [2.871, 2.486, 12.172], [0.167, 6.698, 8.69], [8.772, 8.165, 7.454], [3.753, 8.69, 9.131], [2.893, 10.079, 9.542], [9.89, 0.076, 7.877], [0.141, 4.244, 10.537], [5.0, 1.055, 12.814], [0.75, 8.021, 7.894], [9.674, 7.346, 11.644], [0.885, 9.865, 11.907], [2.434, 0.303, 8.19], [7.257, 8.772, 10.668], [8.136, 7.85, 11.659], [1.052, 2.479, 15.89], [3.268, 3.852, 9.903], [5.025, 7.752, 8.714], [9.002, 6.321, 5.485], [6.096, 1.836, 10.412], [10.246, 2.674, 8.028], [9.209, 1.76, 11.95], [6.013, 2.256, 8.861], [10.229, 0.5, 12.112], [3.163, 4.462, 7.266], [10.48, 2.833, 9.658], [1.273, 4.805, 13.161], [6.401, 9.886, 11.429], [3.552, 1.296, 5.946], [1.809, 5.321, 6.964], [2.127, 10.248, 12.886], [9.44, 5.14, 6.514], [1.423, 5.681, 8.517], [2.34, 0.419, 6.58], [10.472, 4.486, 12.168], [8.935, 7.883, 5.845], [7.305, 10.165, 7.431], [1.595, 9.649, 10.444], [3.607, 4.82, 15.24], [4.047, 4.688, 8.658], [1.264, 8.144, 6.345], [5.156, 1.198, 7.964], [0.493, 4.634, 6.244], [6.232, 7.878, 9.786], [6.259, 0.962, 11.795], [9.223, 2.095, 10.355], [9.471, 5.82, 7.991], [0.996, 1.225, 6.174], [10.416, 8.448, 5.441], [9.656, 5.885, 12.35], [2.024, 6.709, 6.098], [6.22, 2.295, 5.836], [6.49, 9.203, 6.383], [7.465, 2.416, 8.152], [5.609, 8.139, 7.238], [10.232, 7.153, 10.141], [2.268, 9.375, 6.057], [1.356, 2.077, 10.008], [5.518, 10.246, 5.648], [4.445, 5.044, 24.646], [3.011, 5.02, 20.934], [6.93, 10.293, 22.878], [8.404, 3.294, 24.265], [9.572, 6.773, 20.377], [5.596, 8.578, 21.082], [8.01, 6.876, 18.837], [1.68, 3.29, 22.879], [4.447, 8.542, 24.642], [6.927, 3.294, 22.882], [9.652, 3.302, 22.678], [4.448, 1.543, 24.643], [5.259, 9.837, 16.606], [5.815, 5.044, 23.173], [4.405, 10.295, 22.686], [5.083, 1.96, 17.538], [8.859, 5.025, 16.415], [1.68, 6.79, 22.882], [2.005, 1.538, 24.693], [9.7, 1.546, 24.631], [5.75, 4.858, 17.466], [0.566, 5.041, 23.164], [0.194, 9.702, 15.533], [7.259, 8.545, 24.694], [2.004, 5.038, 24.694], [8.302, 1.564, 20.406], [1.619, 1.996, 14.462], [5.531, 1.455, 21.068], [1.66, 1.631, 19.206], [0.569, 8.539, 23.162], [4.401, 6.796, 22.687], [5.501, 5.175, 20.976], [8.242, 8.376, 20.918], [2.891, 3.518, 18.973], [6.857, 1.428, 18.938], [0.272, 1.513, 21.035], [5.021, 3.59, 16.193], [0.57, 1.54, 23.161], [7.26, 1.542, 24.692], [6.87, 3.256, 15.51], [3.132, 0.022, 18.669], [9.568, 10.25, 20.524], [4.289, 3.273, 20.611], [2.005, 8.542, 24.693], [10.347, 7.987, 18.66], [6.929, 6.793, 22.883], [1.682, 10.291, 22.876], [9.602, 6.811, 17.151], [5.54, 7.008, 19.18], [2.427, 6.669, 19.168], [9.698, 5.046, 24.639], [9.389, 3.263, 20.524], [9.7, 8.542, 24.634], [8.406, 6.792, 24.266], [4.4, 3.299, 22.688], [9.652, 6.794, 22.677], [7.258, 5.043, 24.696], [3.15, 3.289, 24.272], [8.406, 10.292, 24.263], [5.817, 1.543, 23.171], [9.655, 10.294, 22.677], [3.152, 10.29, 24.269], [0.35, 8.531, 20.997], [6.67, 5.152, 19.223], [8.148, 9.935, 19.024], [4.072, 6.817, 20.6], [3.152, 6.789, 24.272], [5.818, 8.544, 23.171], [4.268, 10.38, 20.568], [8.339, 5.018, 20.583], [0.395, 5.095, 21.044], [1.676, 8.723, 19.086], [3.036, 1.579, 20.699], [7.862, 1.184, 17.158], [1.84, 1.722, 17.099], [9.747, 3.126, 12.713], [1.908, 5.487, 14.822], [8.524, 8.405, 16.518], [8.044, 10.373, 14.598], [8.82, 10.213, 16.093], [0.51, 10.456, 19.072], [2.487, 7.297, 14.325], [5.956, 3.237, 19.524], [4.007, 0.478, 16.813], [3.03, 10.197, 15.17], [1.147, 4.11, 15.98], [6.911, 8.516, 19.576], [0.393, 3.223, 19.17], [0.658, 6.742, 15.857], [10.492, 5.646, 18.695], [5.755, 10.161, 19.181], [8.142, 3.419, 18.462], [9.922, 2.154, 15.983], [2.302, 8.53, 17.135], [8.399, 3.248, 16.574], [1.623, 4.915, 19.49], [1.798, 8.735, 15.407], [4.122, 1.898, 15.228], [3.192, 1.236, 13.605], [3.082, 8.663, 20.599]]}, "structure_after_r2SCAN": {"cell_angstrom": [10.5, 10.5, 30.0], "elements": "O Si O O Si Si O O O O O Si O Si O Si O O Si O O O O Si Si O Si O Si O Si O O O Si Si O O Si O O O Si O Si O Si Si Si O O O Si Si O O O Si O O O O O O O Si O O O O O O O O O Hf Hf O O O O O O O O Hf O O O O O O O Hf O O O O O O Hf Hf O O O O Hf O Hf Hf O O O Hf Hf O O O O Hf O O O Hf O Hf O O O Hf Hf Hf O Hf O Hf O Hf Hf Hf Hf O O Hf O O O O Ta O O Nb O O O Nb O O Nb O O O O O O O Nb Nb Nb O Ta O", "tags": "1000001100100110001011011011110010101011100100010011000011100010000010102122111222221221122212122111122111111221111212211121222222222211112211111111111111111111111111111111", "positions_angstrom": [[8.414, 9.448, 9.729], [5.124, 1.172, 6.326], [5.323, 3.706, 8.664], [8.865, 1.651, 6.029], [7.66, 2.62, 6.548], [10.136, 1.412, 6.999], [7.745, 1.452, 12.377], [3.607, 0.874, 10.253], [8.237, 4.099, 6.295], [4.528, 6.225, 8.67], [0.173, 8.391, 12.336], [8.641, 9.618, 8.156], [7.549, 8.554, 5.304], [2.878, 2.366, 10.498], [2.935, 2.444, 12.106], [0.167, 6.698, 8.69], [8.772, 8.165, 7.454], [3.753, 8.69, 9.131], [2.899, 10.068, 9.53], [9.89, 0.076, 7.877], [0.135, 4.225, 10.487], [5.074, 0.995, 12.745], [0.75, 8.021, 7.894], [9.68, 7.29, 11.648], [0.894, 9.805, 11.906], [2.434, 0.303, 8.19], [7.287, 8.72, 10.652], [8.137, 7.774, 11.648], [1.263, 2.531, 15.735], [3.266, 3.85, 9.886], [5.025, 7.752, 8.714], [9.002, 6.321, 5.485], [6.133, 1.825, 10.398], [10.246, 2.674, 8.028], [9.265, 1.727, 11.935], [6.013, 2.256, 8.861], [10.284, 0.471, 12.103], [3.163, 4.462, 7.266], [10.497, 2.804, 9.641], [1.405, 4.755, 12.984], [6.456, 9.853, 11.404], [3.552, 1.296, 5.946], [1.809, 5.321, 6.964], [2.114, 10.074, 12.956], [9.44, 5.14, 6.514], [1.423, 5.681, 8.517], [2.34, 0.419, 6.58], [10.527, 4.45, 12.115], [8.935, 7.883, 5.845], [7.305, 10.165, 7.431], [1.614, 9.638, 10.45], [3.878, 4.797, 14.948], [4.047, 4.688, 8.658], [1.264, 8.144, 6.345], [5.156, 1.198, 7.964], [0.493, 4.634, 6.244], [6.24, 7.856, 9.776], [6.338, 0.928, 11.751], [9.262, 2.04, 10.342], [9.471, 5.82, 7.991], [0.996, 1.225, 6.174], [10.416, 8.448, 5.441], [9.702, 5.834, 12.358], [2.024, 6.709, 6.098], [6.22, 2.295, 5.836], [6.49, 9.203, 6.383], [7.465, 2.416, 8.152], [5.609, 8.139, 7.238], [10.242, 7.127, 10.147], [2.268, 9.375, 6.057], [1.38, 2.059, 9.974], [5.518, 10.246, 5.648], [4.759, 4.975, 24.295], [3.302, 4.958, 20.592], [7.244, 10.224, 22.528], [8.718, 3.225, 23.914], [9.894, 6.713, 20.043], [5.911, 8.503, 20.73], [8.318, 6.794, 18.533], [1.994, 3.221, 22.529], [4.761, 8.473, 24.292], [7.241, 3.226, 22.532], [9.966, 3.233, 22.327], [4.762, 1.474, 24.292], [5.625, 9.812, 16.267], [6.129, 4.975, 22.822], [4.719, 10.226, 22.335], [5.373, 1.906, 17.269], [9.066, 4.994, 16.092], [1.994, 6.721, 22.531], [2.319, 1.469, 24.342], [10.014, 1.476, 24.281], [6.127, 4.759, 17.151], [0.88, 4.972, 22.814], [0.37, 9.638, 15.371], [7.573, 8.476, 24.343], [2.318, 4.969, 24.344], [8.633, 1.475, 20.067], [1.749, 1.995, 14.302], [5.864, 1.357, 20.7], [1.942, 1.554, 18.932], [0.883, 8.47, 22.812], [4.715, 6.727, 22.336], [5.796, 5.126, 20.636], [8.542, 8.336, 20.571], [3.211, 3.457, 18.637], [7.117, 1.383, 18.675], [0.59, 1.443, 20.685], [5.271, 3.547, 15.907], [0.884, 1.471, 22.811], [7.574, 1.474, 24.342], [7.066, 3.165, 15.157], [3.427, -0.064, 18.368], [9.866, 10.173, 20.164], [4.566, 3.218, 20.27], [2.319, 8.472, 24.342], [10.636, 7.924, 18.318], [7.243, 6.724, 22.532], [1.996, 10.222, 22.526], [9.847, 6.743, 16.823], [5.845, 6.949, 18.823], [2.754, 6.588, 18.779], [10.012, 4.977, 24.288], [9.686, 3.21, 20.171], [10.014, 8.473, 24.283], [8.72, 6.723, 23.916], [4.714, 3.23, 22.337], [9.966, 6.725, 22.327], [7.572, 4.974, 24.345], [3.464, 3.22, 23.921], [8.72, 10.223, 23.912], [6.131, 1.474, 22.82], [9.97, 10.225, 22.327], [3.466, 10.22, 23.918], [0.662, 8.448, 20.65], [7.0, 5.086, 18.921], [8.476, 9.836, 18.624], [4.376, 6.746, 20.247], [3.466, 6.72, 23.921], [6.132, 8.475, 22.82], [4.57, 10.294, 20.234], [8.653, 4.964, 20.292], [0.716, 5.044, 20.696], [1.975, 8.638, 18.72], [3.363, 1.506, 20.386], [8.1, 1.176, 16.892], [2.041, 1.69, 16.875], [9.813, 3.095, 12.685], [2.17, 5.469, 14.569], [8.658, 8.261, 16.255], [8.275, 10.296, 14.431], [8.993, 10.084, 15.944], [0.815, 10.371, 18.745], [2.733, 7.26, 14.024], [6.256, 3.187, 19.238], [4.34, 0.389, 16.572], [3.308, 10.175, 14.98], [1.459, 4.151, 15.852], [7.214, 8.438, 19.223], [0.709, 3.173, 18.853], [0.897, 6.747, 15.529], [10.768, 5.582, 18.368], [6.056, 10.076, 18.836], [8.451, 3.398, 18.202], [10.138, 2.263, 15.778], [2.558, 8.503, 16.758], [8.568, 3.232, 16.285], [1.924, 4.855, 19.131], [1.983, 8.723, 15.04], [4.26, 1.898, 15.054], [3.291, 1.171, 13.517], [3.388, 8.578, 20.246]]}, "run_times": ["melt and quench of 2 cells with the learned potential PET-MAD, 64 runs (172 atoms): 2,526 to 6,703 s each on 4 vCPUs (AMD EPYC, Intel Xeon).", "r²SCAN relaxation, 128 runs (172 atoms): 105 to 1,336 s each on 16 vCPUs (AMD EPYC, Intel Xeon).", "HSE06 single point, 4 runs (172 atoms): 536 to 884 s each on 16 vCPUs (AMD EPYC)."]}